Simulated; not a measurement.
{"formula": "La2Au3Zn", "space_group": "Fmmm", "property": "orbital make-up of the electronic states", "method": {"name": "r²SCAN, with Löwdin's projections of the states", "program": "our DFT code", "known_error": "In our tests on 61 crystals, our DFT code and VASP agreed within 0.05 eV on a centre and 1 point on a share nine times in ten, but another choice of orbitals often changes a share by 10 to 60% of itself, and typically moves a centre by 0.1 eV, or by 0.3 for an early metal's d and 0.7 for a metal's p."}, "notes": ["Our DFT code projects the states on free atoms' orbitals, made orthogonal by Löwdin's method, and our own script averages over energy, so counts and shares are approximate.", "A shell's centre is the mean energy of the middle 80% of its filled states, over all its element's atoms, and its marks are the means around their 10% and 90% points. Its count includes its share of the bonds, so a formally empty shell has one too.", "In our tests against measurement (in arXiv:1505.05245 and arXiv:2007.11150), r²SCAN put the d states of Zn and Cd 1.6 to 3.2 eV too high.", "Energies are from the Fermi level, and states are counted down to −12 eV, or −17 for La 5d and Zn 3d. A shell may have gaps between its marks, so its centre is a mean and needn't be a level. Weight in a distant band can pull a mark far out, and the centre too.", "Densities of states are of both spins, and are converged to about 5%, except beside narrow peaks and in dips. Those at the Fermi level are averaged over about 0.1 eV, so beside a steep edge they take in its tail.", "The rest of the states lies in shells that aren't named, such as most elements' outer s, or in no orbital, as between the atoms. Most metals' empty p shells aren't projected on, so their neighbours' counts and shares take in part of that weight.", "The d shell of La is wide enough to take in part of the neighbours' states, so its weight in the filled states and at the Fermi level can be too high.", "The f shell of La is empty in the free atom, so its count is mixed in from other states, and its weight in the filled states and at the Fermi level depends much on the projection.", "These states are calculated without spin–orbit coupling, which would split Au 5d."], "values": {"filled_shells": {"La 5d": {"electrons_per_atom": 2.3, "centre_eV": -2.56, "lower_mark_eV": -6.0, "upper_mark_eV": -0.2}, "La 4f": {"electrons_per_atom": 0.2, "centre_eV": -2.06, "lower_mark_eV": -5.5, "upper_mark_eV": -0.1}, "Au 5d": {"electrons_per_atom": 9.6, "centre_eV": -4.83, "lower_mark_eV": -6.0, "upper_mark_eV": -3.7}, "Zn 3d": {"electrons_per_atom": 10.0, "centre_eV": -7.56, "lower_mark_eV": -7.7, "upper_mark_eV": -6.9}}, "states_at_the_fermi_level_per_eV_per_atom": 0.67, "mean_states_per_eV_per_atom_in_ranges_from_the_fermi_level": {"−1.5 to 0 eV": 0.44, "−0.3 to 0 eV": 0.61, "0 to 0.3 eV": 0.73, "0 to 1.5 eV": 0.78}, "shares_at_the_fermi_level_percent": {"La 5d": 57, "La 4f": 8, "Au 5d": 4, "the rest": 32}, "states_at_the_fermi_level_per_eV_per_atom_of_its_element": {"La 5d": 1.13, "La 4f": 0.15, "Au 5d": 0.051, "Zn 3d": 0.006}}, "structure": {"cell": {"a": 7.584, "b": 9.334, "c": 16.162}, "sites": [["La", "8f", 0.25, 0.25, 0.25], ["La", "8g", 0.2437, 0, 0], ["Au", "8i", 0, 0, 0.1729], ["Au", "16m", 0, 0.2386, 0.4136], ["Zn", "8i", 0, 0, 0.3334]], "relaxed_in": "r²SCAN", "starting_structure": "a calculated one from the Open Quantum Materials Database"}, "ground_state": {"method": "r²SCAN", "program": "our DFT code", "energy_above_hull_meV_per_atom": 0, "magnetic_order": "none"}, "notes_on_the_results": {"notes": ["Within 1.5 eV of the Fermi level the density of states, per eV and atom and averaged over about 0.1 eV, is highest (1.05) at +1.00 eV. Within 1.5 eV of the Fermi level it is lowest (0.18) at −1.40 eV."]}, "run_times": {"this_property": ["Our DFT code, r²SCAN single point with density of states (12 atoms, 7×7×7 k-mesh, 12×12×12 k-mesh for the density of states): 50 s on 16 vCPUs (AMD EPYC)."]}}